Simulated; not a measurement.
{"formula": "BiGeSbO6", "space_group": "P312", "property": "infrared spectrum", "method": {"name": "r²SCAN, from the harmonic vibrations at Γ and the Born charges", "program": "dft", "known_error": "In our tests of r²SCAN on 200 measured infrared and Raman lines of 41 crystals, half of the frequencies were within 1.6% and nine in ten within 7%, soft ones worst, but no intensity was compared with a measurement."}, "notes": ["By symmetry, the optical modes are 3A1, seen in Raman spectra alone; 5A2, seen in infrared spectra alone; and 8E, seen in both Raman and infrared spectra.", "Only a few kinds of bond are examined in naming a mode's motion, so it may also stretch others.", "The lines are at their harmonic, transverse frequencies. Stability away from Γ wasn't calculated. Intensities are areas, averaged over directions and for a mole of the formula as it's written. A relative one has the largest as 100, and is null where symmetry forbids the line. Brackets give the direction of the field that is absorbed. Only the main shares of the kinetic energy are given.", "The values leave out spin–orbit coupling.", "The remaining notes are on the crystal's structure and ground state.", "With spin–orbit coupling a gap in r²SCAN is usually too narrow, so it needn't be nearer the real one than the gap without."], "values": {"infrared_active_lines": 13, "strongest_line_cm-1": 388, "its_intensity_km_per_mol": 2749, "total_intensity_km_per_mol": 8729, "highest_polar_longitudinal_frequency_cm-1": 709, "lines": [{"frequency_cm-1": 101, "symmetry": "E (⊥ c)", "relative_intensity": 18, "raman_active": true, "kinetic_energy": "Bi 58%, Sb 17%, O 16%"}, {"frequency_cm-1": 106, "symmetry": "A2 (∥ c)", "relative_intensity": 17, "raman_active": false, "kinetic_energy": "Bi 55%, O 28%"}, {"frequency_cm-1": 159, "symmetry": "A2 (∥ c)", "relative_intensity": 0, "raman_active": false, "kinetic_energy": "Ge 47%, Sb 43%"}, {"frequency_cm-1": 243, "symmetry": "E (⊥ c)", "relative_intensity": 1, "raman_active": true, "kinetic_energy": "O 92%"}, {"frequency_cm-1": 258, "symmetry": "A2 (∥ c)", "relative_intensity": 10, "raman_active": false, "kinetic_energy": "O 91%"}, {"frequency_cm-1": 304, "symmetry": "E (⊥ c)", "relative_intensity": 17, "raman_active": true, "kinetic_energy": "O 89%"}, {"frequency_cm-1": 340, "symmetry": "E (⊥ c)", "relative_intensity": 3, "raman_active": true, "kinetic_energy": "Ge 60%, Sb 29%"}, {"frequency_cm-1": 352, "symmetry": "A1", "relative_intensity": null, "raman_active": true, "kinetic_energy": "O 100%"}, {"frequency_cm-1": 388, "symmetry": "E (⊥ c)", "relative_intensity": 100, "raman_active": true, "kinetic_energy": "O 86%", "motion": "stretches Ge–O"}, {"frequency_cm-1": 465, "symmetry": "A2 (∥ c)", "relative_intensity": 71, "raman_active": false, "kinetic_energy": "O 59%, Ge 26%", "motion": "stretches Ge–O"}, {"frequency_cm-1": 506, "symmetry": "E (⊥ c)", "relative_intensity": 60, "raman_active": true, "kinetic_energy": "O 93%", "motion": "stretches Sb–O and Ge–O"}, {"frequency_cm-1": 537, "symmetry": "E (⊥ c)", "relative_intensity": 9, "raman_active": true, "kinetic_energy": "O 98%", "motion": "stretches Sb–O"}, {"frequency_cm-1": 605, "symmetry": "A2 (∥ c)", "relative_intensity": 8, "raman_active": false, "kinetic_energy": "O 93%", "motion": "stretches Sb–O"}, {"frequency_cm-1": 649, "symmetry": "A1", "relative_intensity": null, "raman_active": true, "kinetic_energy": "O 100%", "motion": "stretches Ge–O"}, {"frequency_cm-1": 681, "symmetry": "E (⊥ c)", "relative_intensity": 4, "raman_active": true, "kinetic_energy": "O 97%", "motion": "stretches Sb–O"}, {"frequency_cm-1": 694, "symmetry": "A1", "relative_intensity": null, "raman_active": true, "kinetic_energy": "O 100%", "motion": "stretches Sb–O"}]}, "structure": {"cell": {"a": 5.139, "c": 5.016}, "sites": [["Bi", "1a", 0, 0, 0], ["Ge", "1d", "1/3", "2/3", 0.5], ["Sb", "1f", "2/3", "1/3", 0.5], ["O", "6l", 0.0118, 0.3778, 0.2868]], "relaxed_in": "r²SCAN", "starting_structure": "a calculated one, made by putting other elements into a structure from the Materials Project or the Crystallography Open Database and relaxing it with the learned potential PET-OMat"}, "ground_state": {"method": "r²SCAN", "program": "dft", "energy_above_hull_meV_per_atom": 4, "magnetic_order": "none"}, "notes_on_the_results": {"notes": ["The Born charges, as means over directions and each element's atoms, are 5.10 for Bi, 4.21 for Ge, 4.77 for Sb and −2.35 for O. A line's dipole needn't follow from the mean Born charges, since their principal values run from −3.61 to −1.23 for O.", "The remaining notes are on the crystal's structure and ground state.", "Without spin–orbit coupling, a wide gap in r²SCAN of an oxide of Bi is typically within about 10% of the measured edge of absorption."]}, "run_times": {"this_property": ["r²SCAN DFPT Γ-point phonons, permittivity and Born charges with their ground state (9 atoms, 96 k-points, further k-points of its own for the field's response): 13 s on 16 vCPUs (AMD EPYC)."]}}